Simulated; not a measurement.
{"material": "Fm-3m ZrN(100) on Fd-3m YNi₂(100)", "family": "joints between two conductors", "design": {"substrate": "YNi2", "film": "ZrN", "fit": 1}, "method": "One abrupt interface between two stoichiometric slabs in vacuum, at 0 K, with the film strained to the substrate. Indices are on the axes of each space group's standard setting. Each crystal was relaxed beforehand in r²SCAN+rVV10 in VASP. The learned potential PET-MAD ranked its faces and endings, and with D3 chose the arrangement, and but for magnetic metals and some other magnets set the film's thinning and inner displacements and each slab's far face, which DFT holds as they are. r²SCAN+rVV10 in our DFT code (PAW, 480 eV, dipole correction) relaxed up to 6 Å on each side of the interface, and the same atoms of each slab alone, for up to three pairs of endings. The values are those of the pair with the highest work of separation less the cost of its two cuts, which is the potential's less what the bare slabs gain in DFT.", "check_against_measurements": {"summary": "The works were compared with published values for 30 pairs. The 6 pairs of solid elements, whose values rest on estimated surface energies, were 0.27 J/m² off (root mean square), but the 24 of a metal on a carbide, nitride or boride, mostly measured as liquid drops and then raised by 28% (the median by which the solid metals' calculated surface energies exceed their liquids' measured surface tensions), were 1.3 J/m² too high on average, and their differences hardly beat predicting none (1.15 against 1.26 J/m²). The work functions of 41 faces, nearly all of elements, were 0.31 eV off, and 0.11 eV too low on average. Works between other compounds, and the distance, are unchecked. About a fifth of the library was added after this comparison: most of its magnets, ordered alloys and semimetals, every crystal of over 24 atoms, and those with Pr, Nd or a noble gas.", "properties": {"work of separation": {"bar": "missed, with an error in a change of 1.18 J/m², against a bar of 0.45 and 1.44 for predicting no change", "least_change_taken_as_resolved": "1.45 J/m²"}, "contact potential": {"bar": "missed, with an error in a change of 0.41 eV, against a bar of 0.30 and 0.82 for predicting no change", "least_change_taken_as_resolved": "0.45 eV"}}}, "warnings": ["Nothing tests how far the two crystals would react in time, or whether this interface could be grown. Other faces, endings or oxygen contents can give very different values."], "caution": "Some of these results are doubtful; see the notes after them.", "substrate": {"formula": "YNi2", "space_group": "Fd-3m", "lattice_lengths_A": [7.101, 7.101, 7.101], "face": "(100)", "cells_in_the_ending": 1, "outer_planes_before_relaxing": "Ni₂, Y at 0.9 Å, Ni₂ at 1.8 Å, Y at 2.7 Å", "on_the_relaxed_bare_face": "each element's outermost atom lies at a depth of 0.0 Å for Ni and 0.2 Å for Y", "bare_work_function_eV": 3.96}, "film": {"formula": "ZrN", "space_group": "Fm-3m", "lattice_lengths_A": [4.58, 4.58, 4.58], "face": "(100)", "cells_in_the_ending": 1, "outer_planes_before_relaxing": "ZrN, ZrN at 2.3 Å", "on_the_relaxed_bare_face": "each element's outermost atom lies at a depth of 0.0 Å for N and 0.2 Å for Zr", "note": "The lattice lengths are the unstrained crystal's, and the bare levels the strained film's.", "bare_work_function_eV": 2.09}, "fit": "5 cells of ZrN(100) on 2 of YNi₂(100), with [031] along [001], in 50.4 Å² and 102 atoms; the film is strained by −1.9% and −1.9% in the plane and +0.8% along its normal", "values": {"work_of_separation_J_per_m2": 2.46, "shortest_distance_across_A": 1.89, "contact_potential_eV": -1.87}, "standard_errors": {}, "definitions": {"work_of_separation_J_per_m2": "The energy to part the interface into two relaxed slabs, with the film still strained.", "shortest_distance_across_A": "The shortest distance between an atom of the substrate and one of the film.", "contact_potential_eV": "The film's work function less the substrate's, on the bare faces that join."}, "search": ["the learned potential PET-MAD, with D3's dispersion, relaxed 32 placings of 2 pairs of endings, and has a work of separation of 2.41 J/m² for this one", "YNi₂ ends, before relaxing and in one cell of its face, in Ni₂, Y at 0.9 Å, Ni₂ at 1.8 Å, Y at 2.7 Å", "ZrN ends, before relaxing and in one cell of its face, in ZrN, ZrN at 2.3 Å"], "other_endings": ["in the same DFT with YNi₂ ending in Y, Ni₂ at 0.9 Å, Y at 1.8 Å, Ni₂ at 2.7 Å, which ranks 0.70 J/m² behind: contact potential −0.72 eV and work of separation 1.66 J/m², with a bare work function of 2.81 eV for YNi₂ and N–Y nearest across (its joined cell's furthest atom, of Y, moved 1.29 Å; less sure, for a rearranged joined cell and a rearranged bare slab)"], "bonding": "shortest distance across 1.89 Å (N–Ni, the film's atom first); contacts within 1.17 times their covalent radii and 0.7 Å of both atoms' shortest: N–Ni 5.9 per nm² at 1.89–2.00 Å, N–Y 2.0 per nm² at 2.52 Å, Zr–Ni 4.0 per nm² at 2.53–2.59 Å, Zr–Y 2.0 per nm² at 3.14 Å", "structure": {"cell_A": [[5.021, 5.021, 0.0], [-5.021, 5.021, 0.0], [0.0, 0.0, 38.4]], "symbols": "Y Ni Ni Y Ni Ni Y Ni Ni Y Ni Ni Y Ni Ni Y Ni Ni Y Ni Ni Y Ni Ni Y Ni Ni Y Ni Ni Y Ni Ni Y Ni Ni Y Ni Ni Y Ni Ni Zr N Zr N Zr N Zr N Zr N Zr N Zr N Zr N Zr N Zr N Zr N Zr N Zr N Zr N Zr N Zr N Zr N Zr N Zr N Zr N Zr N Zr N Zr N Zr N Zr N Zr N Zr N Zr N Zr N Zr N", "substrate_atoms": 42, "positions_from_the_learned_potential_A": [[0.01, 2.5, 6.61], [-2.51, 6.26, 7.65], [2.51, 3.78, 7.65], [0.0, 10.04, 8.5], [1.23, 2.51, 9.29], [-1.23, 7.53, 9.29], [-2.51, 5.02, 10.24], [0.0, 3.76, 11.1], [0.0, 1.26, 11.1], [2.51, 2.51, 11.98], [-1.26, 5.02, 12.87], [-3.77, 5.02, 12.87], [-0.02, 2.51, 13.73], [-2.48, 6.28, 14.61], [2.55, 3.77, 14.63], [4.95, 5.06, 15.59], [1.27, 2.54, 16.25], [-1.26, 7.62, 16.56], [-2.45, 4.97, 17.09], [-0.06, 3.69, 17.87], [1.96, 2.32, 18.43], [0.01, 7.53, 6.61], [2.51, 6.26, 7.65], [-2.51, 3.78, 7.65], [0.0, 5.01, 8.5], [1.23, 7.53, 9.29], [-1.23, 2.51, 9.29], [2.51, 5.02, 10.24], [0.0, 8.78, 11.1], [0.0, 6.28, 11.1], [2.51, 7.53, 11.98], [3.77, 5.02, 12.87], [1.26, 5.02, 12.87], [-0.01, 7.56, 13.78], [2.49, 6.25, 14.61], [-2.52, 3.75, 14.6], [0.11, 5.07, 15.53], [1.26, 7.49, 16.43], [-1.28, 2.43, 16.3], [2.51, 5.06, 17.58], [0.4, 8.85, 18.24], [-0.15, 6.31, 18.33], [2.81, 5.25, 31.57], [-0.2, 1.23, 31.79], [1.81, 7.26, 29.37], [2.81, 5.25, 29.4], [2.81, 5.25, 27.08], [0.8, 4.25, 27.08], [1.81, 7.26, 24.77], [2.81, 5.25, 24.77], [2.82, 5.27, 22.45], [1.81, 7.27, 22.38], [1.82, 7.28, 20.07], [2.82, 5.27, 20.07], [-4.22, 4.25, 31.57], [-2.21, 5.25, 31.79], [-0.2, 1.23, 29.37], [-4.22, 4.24, 29.4], [-4.22, 4.25, 27.08], [-1.2, 8.26, 27.08], [-0.2, 1.23, 24.77], [-4.22, 4.25, 24.77], [-4.23, 4.25, 22.46], [-0.2, 1.23, 22.36], [-0.18, 1.25, 19.89], [-4.22, 4.26, 20.18], [1.81, 2.24, 31.57], [-1.2, 8.26, 31.79], [0.8, 4.25, 29.37], [1.81, 2.24, 29.4], [1.81, 2.24, 27.08], [-0.2, 1.23, 27.08], [0.8, 4.25, 24.77], [1.81, 2.24, 24.77], [1.79, 2.23, 22.5], [0.8, 4.25, 22.45], [0.79, 4.27, 20.19], [1.81, 2.22, 20.31], [-0.2, 6.25, 31.57], [1.81, 7.26, 31.79], [-1.21, 8.26, 29.37], [-0.2, 6.25, 29.4], [-0.2, 6.25, 27.08], [-2.21, 5.25, 27.08], [-1.2, 8.26, 24.77], [-0.2, 6.25, 24.77], [-0.19, 6.27, 22.5], [-1.21, 8.26, 22.43], [-1.22, 8.25, 20.14], [-0.19, 6.26, 20.29], [-1.2, 3.24, 31.57], [0.81, 4.25, 31.79], [-2.21, 5.25, 29.37], [-1.2, 3.24, 29.4], [-1.2, 3.24, 27.08], [1.81, 7.26, 27.08], [-2.21, 5.25, 24.77], [-1.2, 3.24, 24.77], [-1.2, 3.22, 22.49], [-2.21, 5.25, 22.4], [-2.18, 5.24, 20.18], [-1.21, 3.22, 20.22]], "relaxed_positions_A": [[0.01, 2.5, 6.61], [-2.51, 6.26, 7.65], [2.51, 3.78, 7.65], [0.0, 10.04, 8.5], [1.23, 2.51, 9.29], [-1.23, 7.53, 9.29], [-2.51, 5.02, 10.24], [0.0, 3.76, 11.1], [0.0, 1.26, 11.1], [2.51, 2.51, 11.98], [-1.26, 5.02, 12.87], [-3.77, 5.02, 12.87], [-0.02, 2.52, 13.72], [-2.48, 6.29, 14.62], [2.56, 3.76, 14.64], [4.95, 5.08, 15.62], [1.26, 2.53, 16.26], [-1.26, 7.65, 16.6], [-2.42, 4.97, 17.07], [-0.05, 3.73, 17.86], [1.92, 2.3, 18.45], [0.01, 7.53, 6.61], [2.51, 6.26, 7.65], [-2.51, 3.78, 7.65], [0.0, 5.01, 8.5], [1.23, 7.53, 9.29], [-1.23, 2.51, 9.29], [2.51, 5.02, 10.24], [0.0, 8.78, 11.1], [0.0, 6.28, 11.1], [2.51, 7.53, 11.98], [3.77, 5.02, 12.87], [1.26, 5.02, 12.87], [-0.01, 7.58, 13.81], [2.49, 6.25, 14.62], [-2.53, 3.73, 14.6], [0.15, 5.08, 15.53], [1.29, 7.51, 16.47], [-1.26, 2.44, 16.29], [2.52, 5.08, 17.62], [0.45, 8.87, 18.29], [-0.15, 6.31, 18.35], [2.79, 5.25, 31.62], [-0.22, 1.23, 31.84], [1.78, 7.25, 29.41], [2.79, 5.25, 29.45], [2.79, 5.25, 27.12], [0.78, 4.24, 27.12], [1.78, 7.26, 24.82], [2.79, 5.25, 24.82], [2.8, 5.26, 22.49], [1.79, 7.26, 22.43], [1.8, 7.28, 20.1], [2.79, 5.27, 20.12], [-4.24, 4.24, 31.62], [-2.23, 5.25, 31.84], [-0.23, 1.23, 29.41], [-4.24, 4.24, 29.45], [-4.24, 4.24, 27.12], [-1.23, 8.26, 27.12], [-0.22, 1.23, 24.82], [-4.24, 4.24, 24.82], [-4.25, 4.25, 22.49], [-0.22, 1.22, 22.42], [-0.2, 1.24, 19.95], [-4.25, 4.25, 20.23], [1.78, 2.23, 31.62], [-1.23, 8.26, 31.84], [0.78, 4.24, 29.41], [1.79, 2.23, 29.45], [1.78, 2.23, 27.12], [-0.22, 1.23, 27.12], [0.78, 4.24, 24.82], [1.78, 2.23, 24.82], [1.77, 2.23, 22.51], [0.78, 4.25, 22.48], [0.76, 4.26, 20.2], [1.78, 2.21, 20.33], [-0.22, 6.25, 31.62], [1.79, 7.26, 31.84], [-1.23, 8.26, 29.41], [-0.22, 6.25, 29.45], [-0.22, 6.25, 27.12], [-2.23, 5.25, 27.12], [-1.23, 8.26, 24.82], [-0.22, 6.25, 24.82], [-0.21, 6.26, 22.52], [-1.23, 8.26, 22.46], [-1.24, 8.24, 20.15], [-0.22, 6.26, 20.32], [-1.23, 3.24, 31.62], [0.78, 4.24, 31.84], [-2.23, 5.25, 29.41], [-1.23, 3.24, 29.45], [-1.23, 3.24, 27.12], [1.78, 7.26, 27.12], [-2.23, 5.25, 24.82], [-1.23, 3.24, 24.82], [-1.22, 3.22, 22.52], [-2.23, 5.24, 22.45], [-2.21, 5.22, 20.19], [-1.22, 3.22, 20.28]], "largest_force_eV_per_A": 0.036}, "notes_on_the_results": {"warnings": ["The joined cell has rearranged, moving an atom of Ni in YNi₂ by 2.2 Å, and another search could end elsewhere."]}, "run_times": ["structure search with the learned potential PET-MAD and D3 (102 atoms): 290 s on 16 vCPUs (AMD EPYC).", "r²SCAN+rVV10 relaxation of a slab in our DFT code, 5 runs (42 to 102 atoms): 50 to 150 s each on 16 vCPUs (Intel Xeon).", "r²SCAN+rVV10 single point of a slab in our DFT code, 5 runs (42 to 102 atoms): 75 to 341 s each on 16 vCPUs (Intel Xeon)."]}